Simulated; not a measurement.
{"formula": "LaAu5", "space_group": "F-43m", "property": "orbital make-up of the electronic states", "method": {"name": "r²SCAN, with Löwdin's projections of the states", "program": "our DFT code", "known_error": "In our tests on 61 crystals, our DFT code and VASP agreed within 0.05 eV on a centre and 1 point on a share nine times in ten, but another choice of orbitals often changes a share by 10 to 60% of itself, and typically moves a centre by 0.1 eV, or by 0.3 for an early metal's d and 0.7 for a metal's p."}, "notes": ["Our DFT code projects the states on free atoms' orbitals, made orthogonal by Löwdin's method, and our own script averages over energy, so counts and shares are approximate.", "A shell's centre is the mean energy of the middle 80% of its filled states, over all its element's atoms, and its marks are the means around their 10% and 90% points. Its count includes its share of the bonds, so a formally empty shell has one too.", "Energies are from the Fermi level, and states are counted down to −12 eV, or −17 for La 5d. A shell may have gaps between its marks, so its centre is a mean and needn't be a level. Weight in a distant band can pull a mark far out, and the centre too.", "Densities of states are of both spins, and are converged to about 5%, except beside narrow peaks and in dips. Those at the Fermi level are averaged over about 0.1 eV, so beside a steep edge they take in its tail.", "The d shell of La is wide enough to take in part of the neighbours' states, so its weight in the filled states and at the Fermi level can be too high.", "The f shell of La is empty in the free atom, so its count is mixed in from other states, and its weight in the filled states and at the Fermi level depends much on the projection.", "These states are calculated without spin–orbit coupling, which would split Au 5d."], "caution": "Some of these results are doubtful; see the notes after them.", "values": {"filled_shells": {"La 5d": {"electrons_per_atom": 2.3, "centre_eV": -3.36, "lower_mark_eV": -6.6, "upper_mark_eV": -0.2}, "La 4f": {"electrons_per_atom": 0.2, "centre_eV": -2.86, "lower_mark_eV": -5.9, "upper_mark_eV": -0.2}, "Au 5d": {"electrons_per_atom": 9.7, "centre_eV": -4.67, "lower_mark_eV": -6.5, "upper_mark_eV": -3.0}}, "states_at_the_fermi_level_per_eV_per_atom": 0.51, "mean_states_per_eV_per_atom_in_ranges_from_the_fermi_level": {"−1.5 to 0 eV": 0.27, "−0.3 to 0 eV": 0.56, "0 to 0.3 eV": 0.47, "0 to 1.5 eV": 0.39}, "shares_at_the_fermi_level_percent": {"La 5d": 35, "Au 5d": 20, "La 4f": 3, "the rest": 42}, "states_at_the_fermi_level_per_eV_per_atom_of_its_element": {"La 5d": 1.06, "La 4f": 0.11, "Au 5d": 0.12}}, "structure": {"cell": {"a": 7.88}, "sites": [["La", "4a", 0, 0, 0], ["Au", "4c", 0.25, 0.25, 0.25], ["Au", "16e", 0.6243, 0.6243, 0.6243]], "relaxed_in": "r²SCAN", "starting_structure": "a calculated one from the Alexandria database"}, "ground_state": {"method": "r²SCAN", "program": "our DFT code", "energy_above_hull_meV_per_atom": 25, "magnetic_order": "none"}, "notes_on_the_results": {"notes": ["Within 1.5 eV of the Fermi level the density of states, per eV and atom and averaged over about 0.1 eV, is highest (0.88) at +1.35 eV. Within 1.5 eV of the Fermi level it is lowest (0.071) at +1.00 eV.", "The rest of the states lies in shells that aren't named, such as most elements' outer s, or in no orbital, as between the atoms. At the Fermi level it is so large that the named shells are a poor description. Most metals' empty p shells aren't projected on, so their neighbours' counts and shares take in part of that weight.", "The remaining notes are on the crystal's structure and ground state.", "Learned potentials relaxed some other structures of this formula and put them higher, and DFT didn't calculate them, so one may still be lower."]}, "run_times": {"this_property": ["Our DFT code, r²SCAN single point with density of states (6 atoms, 8×8×8 k-mesh, 15×15×15 k-mesh for the density of states): 45 s on 4 vCPUs (AMD EPYC)."]}}